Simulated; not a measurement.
{"formula": "Sr2PdCu4Ge3", "space_group": "P-4m2", "property": "Bader charges", "method": {"name": "r²SCAN, with Bader's analysis of the density", "program": "our DFT code", "known_error": "In our tests on over 100 crystals, our DFT code's and VASP's mean charges of an element differed by 0.01 e in the median, and by about 0.3 e at most, in perchlorates, where our DFT code's match a calculation with all the electrons."}, "notes": ["Sites are numbered by element in the order of the structure's list, and are given only where an element's atoms differ by 0.05 e or more.", "A Bader charge is not an oxidation state: in a salt it's usually smaller, and in an alloy it also counts how the atoms share the space.", "Our own script averages the atoms' charges, and gives any maximum of the density on a bond between two like atoms of a non-metal or metalloid to those atoms.", "Electrons between the atoms, as in an electride, count as an atom's unless the density has a maximum there."], "structure": {"cell": {"a": 4.241, "c": 10.185}, "sites": [["Sr", "2g", 0, 0.5, 0.2504], ["Pd", "1a", 0, 0, 0], ["Cu", "1c", 0.5, 0.5, 0.5], ["Cu", "1d", 0, 0, 0.5], ["Cu", "2g", 0, 0.5, 0.866], ["Ge", "1b", 0.5, 0.5, 0], ["Ge", "2g", 0, 0.5, 0.6242]], "relaxed_in": "r²SCAN", "starting_structure": "a calculated one from the Alexandria database"}, "values": {"mean_charges_e": {"Sr": 1.38, "Pd": -0.56, "Cu": -0.19, "Ge": -0.48}, "charges_of_unlike_sites_e": {"Cu1": -0.16, "Cu2": -0.17, "Cu3": -0.22, "Ge1": -0.34, "Ge2": -0.55}, "mean_basin_volumes_Å3": {"Sr": 17.8, "Pd": 20.7, "Cu": 15.8, "Ge": 21.3}}, "ground_state": {"method": "r²SCAN", "program": "our DFT code", "energy_above_hull_meV_per_atom": 88, "magnetic_order": "none"}, "run_times": {"this_property": ["Our DFT code, r²SCAN single point with Bader charges (10 atoms, 486 k-points): 44 s on 4 vCPUs (AMD EPYC)."]}}